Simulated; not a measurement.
{"series": "Wet etching of SiF₃–OSiH₃, with no further water molecules", "what_changes": "the etchant", "about": "These values are gathered from the members' own records, and the series may have further members that aren't given here. A pair of members is compared in the methods that have both. The methods disagree on it if two put it in opposite orders, each by more than any stated margin, and it's otherwise too close to tell if one is within that margin. Signs are counted likewise. A percentage is null where the mean size is within the margin. Agreement between methods doesn't show that they're right.", "quantities": [{"quantity": "the free-energy barrier at 25 °C, in kJ/mol, as the largest rise from the separate reactants, their complex or an intermediate", "methods_and_checks": ["Each cluster is a free molecule, whose name gives the bond that breaks after a dash, or as atoms 1 and 2 of its SMILES, and one step's rate isn't a film's etch rate. The functionals' values are def2-TZVPD single points by PySCF 2.15.1, in SMD water unless another continuum is named, on B3LYP-D4's structures, which a learned potential proposed, and with B3LYP-D4's vibrations. Any CCSD(T) is Psi4 1.11's DLPNO, with MP2's correction to the basis limit and ωB97M-V's solvation. The separate reactants are the cluster alone, and the etchant with its waters, each at 1 mol/L but for water, which is pure. Every method's barrier is along the path whose top is the lowest found by ωB97M-V, though it may start from a minimum beside that path, and every method's highest free energy is on that same path, which needn't be the lowest by the other methods. These calculations missed their check against measurements. ωB97M-V's barriers are 13 kJ/mol (17%) off on average for molecules in water, and order 49 of 53 clearly different pairs rightly, but its differences are about as far off as the measured ones are large. Against films' etch rates it's 27 kJ/mol (30%) off for Si, Ge and their compounds, and 44 (54%) too low for metals' oxides. It orders only 24 of 35 clear pairs of films rightly, and wrongly makes nitride faster than silica in dilute HF, and Ge slower than Si in H₂O₂.", {"for": ["OH⁻", "H₃O⁺ (hydrolysis)", "F⁻", "HF₂⁻"], "about": "The continuum alone hydrates a small ion too weakly, so with few waters the separate reactants lie too high, by tens of kJ/mol where there are none, and the levels above them are too low. The barrier can still be much higher, with so little water to carry a proton or hydrate the group that leaves."}, {"for": ["OH⁻", "H₃O⁺ (hydrolysis)"], "about": "Water's own path also runs in such a bath, so a barrier above water's doesn't mean that this etchant slows the step."}], "members": [{"member": "water", "note": "Associative.", "ωB97M-V": 112.0, "PBE0-D3(BJ)": 108.1, "r²SCAN-D4": 103.1, "LC-ωPBE-D3(BJ)": 109.4, "CCSD(T)": 124.2, "ωB97M-V in C-PCM": 112.8}, {"member": "OH⁻", "note": "Associative.", "ωB97M-V": 92.7, "PBE0-D3(BJ)": 87.6, "r²SCAN-D4": 85.0, "LC-ωPBE-D3(BJ)": 97.8, "CCSD(T)": 90.9, "ωB97M-V in C-PCM": 94.2}, {"member": "H₃O⁺ (hydrolysis)", "note": "Associative. Its record lists a doubt.", "ωB97M-V": 109.9, "PBE0-D3(BJ)": 110.7, "r²SCAN-D4": 111.0, "LC-ωPBE-D3(BJ)": 113.3, "CCSD(T)": 115.1, "ωB97M-V in C-PCM": 99.5}, {"member": "HF", "note": "Associative.", "ωB97M-V": 102.0, "PBE0-D3(BJ)": 101.4, "r²SCAN-D4": 92.6, "LC-ωPBE-D3(BJ)": 102.2, "CCSD(T)": 114.6, "ωB97M-V in C-PCM": 105.7}, {"member": "F⁻", "note": "Associative. Its record lists a doubt.", "ωB97M-V": 147.7, "PBE0-D3(BJ)": 145.3, "r²SCAN-D4": 142.6, "LC-ωPBE-D3(BJ)": 154.6, "CCSD(T)": 142.3, "ωB97M-V in C-PCM": 166.8}, {"member": "HF₂⁻", "note": "Associative.", "ωB97M-V": 60.7, "PBE0-D3(BJ)": 62.0, "r²SCAN-D4": 55.0, "LC-ωPBE-D3(BJ)": 60.0, "CCSD(T)": 70.4, "ωB97M-V in C-PCM": 62.4}, {"member": "H₃PO₄", "note": "Associative.", "ωB97M-V": 56.0, "PBE0-D3(BJ)": 57.3, "r²SCAN-D4": 53.5, "LC-ωPBE-D3(BJ)": 58.3, "CCSD(T)": 62.0, "ωB97M-V in C-PCM": 55.9}], "agreement": {"margin": 4.0, "all methods": {"on_each_member's_sign": {"agree": 7, "disagree": 0}, "on_each_pair's_order": {"agree": 18, "disagree": 2, "too_close_to_tell": 1}}, "PBE0-D3(BJ) against ωB97M-V": {"on_each_member's_sign": {"agree": 7, "disagree": 0}, "on_each_pair's_order": {"agree": 20, "disagree": 0, "too_close_to_tell": 1}, "mean_difference": -1.23, "mean_absolute_difference_as_percent_of_the_mean_size": 2.3, "mean_absolute_difference_in_changes_between_members_as_percent_of_their_mean_size": 8.3}, "r²SCAN-D4 against ωB97M-V": {"on_each_member's_sign": {"agree": 7, "disagree": 0}, "on_each_pair's_order": {"agree": 19, "disagree": 0, "too_close_to_tell": 2}, "mean_difference": -5.46, "mean_absolute_difference_as_percent_of_the_mean_size": 5.9, "mean_absolute_difference_in_changes_between_members_as_percent_of_their_mean_size": 11.9}, "LC-ωPBE-D3(BJ) against ωB97M-V": {"on_each_member's_sign": {"agree": 7, "disagree": 0}, "on_each_pair's_order": {"agree": 19, "disagree": 0, "too_close_to_tell": 2}, "mean_difference": 2.09, "mean_absolute_difference_as_percent_of_the_mean_size": 3.1, "mean_absolute_difference_in_changes_between_members_as_percent_of_their_mean_size": 11.0}, "CCSD(T) against ωB97M-V": {"on_each_member's_sign": {"agree": 7, "disagree": 0}, "on_each_pair's_order": {"agree": 19, "disagree": 0, "too_close_to_tell": 2}, "mean_difference": 5.5, "mean_absolute_difference_as_percent_of_the_mean_size": 7.8, "mean_absolute_difference_in_changes_between_members_as_percent_of_their_mean_size": 21.9}, "ωB97M-V in C-PCM against ωB97M-V": {"on_each_member's_sign": {"agree": 7, "disagree": 0}, "on_each_pair's_order": {"agree": 19, "disagree": 1, "too_close_to_tell": 1}, "mean_difference": 2.33, "mean_absolute_difference_as_percent_of_the_mean_size": 5.5, "mean_absolute_difference_in_changes_between_members_as_percent_of_their_mean_size": 24.6}}}, {"quantity": "the path's highest free energy above the separate reactants at 25 °C, in kJ/mol", "methods_and_checks": ["Each cluster is a free molecule, whose name gives the bond that breaks after a dash, or as atoms 1 and 2 of its SMILES, and one step's rate isn't a film's etch rate. The functionals' values are def2-TZVPD single points by PySCF 2.15.1, in SMD water unless another continuum is named, on B3LYP-D4's structures, which a learned potential proposed, and with B3LYP-D4's vibrations. Any CCSD(T) is Psi4 1.11's DLPNO, with MP2's correction to the basis limit and ωB97M-V's solvation. The separate reactants are the cluster alone, and the etchant with its waters, each at 1 mol/L but for water, which is pure. Every method's barrier is along the path whose top is the lowest found by ωB97M-V, though it may start from a minimum beside that path, and every method's highest free energy is on that same path, which needn't be the lowest by the other methods. These calculations missed their check against measurements. ωB97M-V's barriers are 13 kJ/mol (17%) off on average for molecules in water, and order 49 of 53 clearly different pairs rightly, but its differences are about as far off as the measured ones are large. Against films' etch rates it's 27 kJ/mol (30%) off for Si, Ge and their compounds, and 44 (54%) too low for metals' oxides. It orders only 24 of 35 clear pairs of films rightly, and wrongly makes nitride faster than silica in dilute HF, and Ge slower than Si in H₂O₂.", {"for": ["OH⁻", "H₃O⁺ (hydrolysis)", "F⁻", "HF₂⁻"], "about": "The continuum alone hydrates a small ion too weakly, so with few waters the separate reactants lie too high, by tens of kJ/mol where there are none, and the levels above them are too low. The barrier can still be much higher, with so little water to carry a proton or hydrate the group that leaves."}, {"for": ["OH⁻", "H₃O⁺ (hydrolysis)"], "about": "Water's own path also runs in such a bath, so a barrier above water's doesn't mean that this etchant slows the step."}], "members": [{"member": "water", "ωB97M-V": 112.0, "PBE0-D3(BJ)": 108.1, "r²SCAN-D4": 103.1, "LC-ωPBE-D3(BJ)": 109.4, "CCSD(T)": 124.2, "ωB97M-V in C-PCM": 112.8}, {"member": "OH⁻", "ωB97M-V": 17.8, "PBE0-D3(BJ)": 20.7, "r²SCAN-D4": 14.8, "LC-ωPBE-D3(BJ)": 22.5, "CCSD(T)": 20.6, "ωB97M-V in C-PCM": 17.0}, {"member": "H₃O⁺ (hydrolysis)", "ωB97M-V": 109.9, "PBE0-D3(BJ)": 110.7, "r²SCAN-D4": 111.0, "LC-ωPBE-D3(BJ)": 113.3, "CCSD(T)": 115.1, "ωB97M-V in C-PCM": 99.5}, {"member": "HF", "ωB97M-V": 102.0, "PBE0-D3(BJ)": 101.4, "r²SCAN-D4": 92.6, "LC-ωPBE-D3(BJ)": 102.2, "CCSD(T)": 114.6, "ωB97M-V in C-PCM": 105.7}, {"member": "F⁻", "ωB97M-V": 33.1, "PBE0-D3(BJ)": 34.8, "r²SCAN-D4": 21.7, "LC-ωPBE-D3(BJ)": 46.6, "CCSD(T)": 28.0, "ωB97M-V in C-PCM": 53.4}, {"member": "HF₂⁻", "ωB97M-V": 27.2, "PBE0-D3(BJ)": 37.5, "r²SCAN-D4": 21.9, "LC-ωPBE-D3(BJ)": 36.2, "CCSD(T)": 37.2, "ωB97M-V in C-PCM": 31.2}, {"member": "H₃PO₄", "ωB97M-V": 56.0, "PBE0-D3(BJ)": 57.3, "r²SCAN-D4": 53.5, "LC-ωPBE-D3(BJ)": 58.3, "CCSD(T)": 62.0, "ωB97M-V in C-PCM": 55.9}], "agreement": {"margin": 4.0, "all methods": {"on_each_member's_sign": {"agree": 7, "disagree": 0}, "on_each_pair's_order": {"agree": 17, "disagree": 3, "too_close_to_tell": 1}}, "PBE0-D3(BJ) against ωB97M-V": {"on_each_member's_sign": {"agree": 7, "disagree": 0}, "on_each_pair's_order": {"agree": 19, "disagree": 0, "too_close_to_tell": 2}, "mean_difference": 1.79, "mean_absolute_difference_as_percent_of_the_mean_size": 4.7, "mean_absolute_difference_in_changes_between_members_as_percent_of_their_mean_size": 9.8}, "r²SCAN-D4 against ωB97M-V": {"on_each_member's_sign": {"agree": 7, "disagree": 0}, "on_each_pair's_order": {"agree": 19, "disagree": 0, "too_close_to_tell": 2}, "mean_difference": -5.63, "mean_absolute_difference_as_percent_of_the_mean_size": 9.1, "mean_absolute_difference_in_changes_between_members_as_percent_of_their_mean_size": 11.1}, "LC-ωPBE-D3(BJ) against ωB97M-V": {"on_each_member's_sign": {"agree": 7, "disagree": 0}, "on_each_pair's_order": {"agree": 20, "disagree": 0, "too_close_to_tell": 1}, "mean_difference": 4.36, "mean_absolute_difference_as_percent_of_the_mean_size": 7.8, "mean_absolute_difference_in_changes_between_members_as_percent_of_their_mean_size": 13.2}, "CCSD(T) against ωB97M-V": {"on_each_member's_sign": {"agree": 7, "disagree": 0}, "on_each_pair's_order": {"agree": 18, "disagree": 1, "too_close_to_tell": 2}, "mean_difference": 6.24, "mean_absolute_difference_as_percent_of_the_mean_size": 11.8, "mean_absolute_difference_in_changes_between_members_as_percent_of_their_mean_size": 14.8}, "ωB97M-V in C-PCM against ωB97M-V": {"on_each_member's_sign": {"agree": 7, "disagree": 0}, "on_each_pair's_order": {"agree": 18, "disagree": 1, "too_close_to_tell": 2}, "mean_difference": 2.5, "mean_absolute_difference_as_percent_of_the_mean_size": 8.8, "mean_absolute_difference_in_changes_between_members_as_percent_of_their_mean_size": 20.4}}}, {"quantity": "the free energy of the whole reaction with the neutral reagent, between separate molecules with no explicit water at 25 °C, in kJ/mol", "methods_and_checks": ["Each cluster is a free molecule, whose name gives the bond that breaks after a dash, or as atoms 1 and 2 of its SMILES, and one step's rate isn't a film's etch rate. The functionals' values are def2-TZVPD single points by PySCF 2.15.1, in SMD water unless another continuum is named, on B3LYP-D4's structures, which a learned potential proposed, and with B3LYP-D4's vibrations. Any CCSD(T) is Psi4 1.11's DLPNO, with MP2's correction to the basis limit and ωB97M-V's solvation. The separate reactants are the cluster alone, and the etchant with its waters, each at 1 mol/L but for water, which is pure.", "Against eight measured equilibria, ωB97M-V's net reactions are 28 kJ/mol (109%) too favourable for the four in which HF replaces a borate's OH, and 6 (47%) off on average for the rest.", {"for": ["HF"], "about": "Against the NBS tables (Wagman et al., J. Phys. Chem. Ref. Data 11, Suppl. 2, 1982), ωB97M-V in SMD hydrates a lone HF 14 kJ/mol (43%) too weakly, and a water 4 kJ/mol (16%) too strongly, which by itself makes the side with HF too high."}], "members": [{"member": "water", "ωB97M-V": 1.5, "PBE0-D3(BJ)": 1.7, "r²SCAN-D4": 0.1, "LC-ωPBE-D3(BJ)": 3.7, "CCSD(T)": 4.0, "ωB97M-V in C-PCM": 2.2}, {"member": "HF", "ωB97M-V": -10.3, "PBE0-D3(BJ)": -9.0, "r²SCAN-D4": -14.7, "LC-ωPBE-D3(BJ)": -5.9, "CCSD(T)": -10.4, "ωB97M-V in C-PCM": -7.1}, {"member": "H₃PO₄", "ωB97M-V": 25.9, "PBE0-D3(BJ)": 25.7, "r²SCAN-D4": 24.9, "LC-ωPBE-D3(BJ)": 26.6, "CCSD(T)": 26.6, "ωB97M-V in C-PCM": 27.4}], "agreement": {"margin": 4.0, "all methods": {"on_each_member's_sign": {"agree": 2, "disagree": 0, "too_close_to_tell": 1}, "on_each_pair's_order": {"agree": 3, "disagree": 0}}, "PBE0-D3(BJ) against ωB97M-V": {"on_each_member's_sign": {"agree": 2, "disagree": 0, "too_close_to_tell": 1}, "on_each_pair's_order": {"agree": 3, "disagree": 0}, "mean_difference": 0.433, "mean_absolute_difference_as_percent_of_the_mean_size": 4.5, "mean_absolute_difference_in_changes_between_members_as_percent_of_their_mean_size": 4.1}, "r²SCAN-D4 against ωB97M-V": {"on_each_member's_sign": {"agree": 2, "disagree": 0, "too_close_to_tell": 1}, "on_each_pair's_order": {"agree": 3, "disagree": 0}, "mean_difference": -2.27, "mean_absolute_difference_as_percent_of_the_mean_size": 18.0, "mean_absolute_difference_in_changes_between_members_as_percent_of_their_mean_size": 9.4}, "LC-ωPBE-D3(BJ) against ωB97M-V": {"on_each_member's_sign": {"agree": 2, "disagree": 0, "too_close_to_tell": 1}, "on_each_pair's_order": {"agree": 3, "disagree": 0}, "mean_difference": 2.43, "mean_absolute_difference_as_percent_of_the_mean_size": 19.4, "mean_absolute_difference_in_changes_between_members_as_percent_of_their_mean_size": 10.2}, "CCSD(T) against ωB97M-V": {"on_each_member's_sign": {"agree": 2, "disagree": 0, "too_close_to_tell": 1}, "on_each_pair's_order": {"agree": 3, "disagree": 0}, "mean_difference": 1.03, "mean_absolute_difference_as_percent_of_the_mean_size": 8.8, "mean_absolute_difference_in_changes_between_members_as_percent_of_their_mean_size": 7.2}, "ωB97M-V in C-PCM against ωB97M-V": {"on_each_member's_sign": {"agree": 2, "disagree": 0, "too_close_to_tell": 1}, "on_each_pair's_order": {"agree": 3, "disagree": 0}, "mean_difference": 1.8, "mean_absolute_difference_as_percent_of_the_mean_size": 14.3, "mean_absolute_difference_in_changes_between_members_as_percent_of_their_mean_size": 6.9}}}]}